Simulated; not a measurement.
{"formula": "Cs2Co(SO4)2·6H2O", "space_group": "P2_1/c", "property": "magnetic ground state among collinear orders", "method": {"name": "r²SCAN+U (U = 2.3 eV on Co)", "program": "dft", "known_error": "On oxides and halides with a U in our tests, it told rightly whether a magnet has a net moment or is an antiferromagnet in 158 of 184, missed measured ordered moments by 0.3 μB on average, and gave an order to 10 of 11 that really have none. Its competing phases and elements may have used any of our builds. Put on one zero, their energies agreed within 0.13 meV per atom in nine of ten, but about one magnetic run in fifty ended in another state."}, "notes": ["The moments are spins alone, and a site's is that within a sphere whose radius is about 0.4 of its atom's shortest bond.", "In our tests on oxides, the gap in r²SCAN with a U missed measured ones by 0.5 eV on average, and was about as often too wide as too narrow."], "caution": "Some of these results are doubtful; see the notes after them.", "structure": {"cell": {"a": 6.371, "b": 12.794, "c": 9.305, "beta": 106.88}, "sites": [["Cs", "4e", 0.3519, 0.1464, 0.6321], ["Co", "2a", 0, 0, 0], ["H", "4e", 0.0248, 0.6835, 0.6523], ["H", "4e", 0.0779, 0.5962, 0.7759], ["H", "4e", 0.0844, 0.1285, 0.2385], ["H", "4e", 0.3118, 0.6406, 0.5214], ["H", "4e", 0.3155, 0.0972, 0.2151], ["H", "4e", 0.3335, 0.5628, 0.399], ["S", "4e", 0.2611, 0.6444, 0.1018], ["O", "4e", 0.0023, 0.1097, 0.8297], ["O", "4e", 0.0613, 0.6817, 0.1387], ["O", "4e", 0.16, 0.1112, 0.1638], ["O", "4e", 0.1999, 0.5779, 0.9663], ["O", "4e", 0.2949, 0.5663, 0.4935], ["O", "4e", 0.3906, 0.7355, 0.0782], ["O", "4e", 0.3985, 0.5819, 0.2299]], "relaxed_in": "r²SCAN+U (U = 2.3 eV on Co)", "starting_structure": "a calculated one from the Materials Project"}, "values": {"magnetic_order": "ferromagnetic", "kind_of_order_is_decided_in_this_method": false, "net_moment_μB_per_formula_unit": 3.0, "magnetisation_T": 0.096, "site_moments_μB": {"Co": 2.65}}, "ground_state": {"method": "r²SCAN+U", "program": "dft", "energy_above_hull_meV_per_atom": 0}, "notes_on_the_results": {"notes": ["The lowest orders that were compared lie within 1 meV per magnetic atom of each other, so in this method the crystal would order only below about 10 K, if at all, unless other pairs of spins couple more strongly.", "The magnetic order is undecided, since the lowest states are too close to rank with confidence. One of them has opposed spins and no net moment, and the values are for another.", "This is the lowest state found from seven collinear starts. With the full k-points, and relaxed only where that promised a gain, the best other state, in which the share of Co–Co pairs that are opposed is none at 6.37 Å and all at 7.91 Å, lies within 0.1 meV per Co of it.", "The electrons with a U may settle in several states, and this is the lowest that a search found in this cell."]}}